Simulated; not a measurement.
{"formula": "TlAtBr2", "space_group": "R-3m", "property": "effective masses", "method": {"name": "r²SCAN+rVV10 without spin–orbit coupling or phonons, as the bare bands' conductivity masses, averaged over each edge's carriers at 300 K", "program": "The DFT code and BoltzTraP2 26.3.1", "known_error": "Without spin–orbit coupling, masses in compounds of Tl, Pb, Bi, Po or At can be far off, and in our tests on two lead chalcogenides were about four times the measured ones or more."}, "notes": ["A carrier's mass is the harmonic mean over directions.", "The distance to the next band is the least at one k-point, among the states within 0.1 eV of the edge.", "Spin–orbit coupling on its heavy atoms can change the masses markedly.", "Spin–orbit coupling splits a degenerate valence top, and can make the holes' density-of-states mass lighter.", "Coordinates of k are in the reciprocal axes of the conventional cell.", "The remaining notes are on the crystal's structure and ground state.", "Nearly all the compounds of At from which the hull is built are copies of like elements' compounds, so a missing competing phase is likelier than usual.", "Spin–orbit coupling, left out unless a result names it, is strong in At. In our r²SCAN tests it raised four astatides' formation energies by 0.2 eV per At atom, lowered KAtF₄'s by as much, and narrowed the astatides' gaps by up to 0.9 eV.", "Without spin–orbit coupling, the gap in r²SCAN+rVV10 of a halide of Tl or Pb is typically about 10% too narrow.", "With spin–orbit coupling a gap in r²SCAN+rVV10 is usually too narrow, so it needn't be nearer the real one than the gap without."], "caution": "The crystal's structure or ground state is in some doubt; see the notes after the results.", "structure": {"cell": {"a": 4.795, "c": 27.172}, "sites": [["Tl", "3a", 0, 0, 0], ["At", "3b", 0, 0, 0.5], ["Br", "6c", 0, 0, 0.3974]], "relaxed_in": "r²SCAN+rVV10", "starting_structure": "a guess, made by putting other elements into another crystal's structure, with its cell estimated from like compounds, by learned potentials and a fit to DFT's volumes"}, "values": {"electron_mass_mₑ": 0.59, "electron_masses_by_direction_mₑ": {"in the ab plane": 1.3, "along c": 0.28}, "electron_density_of_states_mass_mₑ": 1.6, "effective_density_of_conduction_states_at_300_K_per_cm3": 5.1e+19, "conduction_bottom_at": "zone-boundary point k = (0, 0.5, 1)", "distance_to_the_next_conduction_band_eV": 2.85, "hole_mass_mₑ": 2.5, "hole_masses_by_direction_mₑ": {"in the ab plane": 1.8, "along c": 13}, "hole_density_of_states_mass_mₑ": 5.9, "effective_density_of_valence_states_at_300_K_per_cm3": 3.6e+20, "valence_top_at": "zone-boundary point k = (0, 0, 1.5)", "distance_to_the_next_valence_band_eV": 0.0}, "ground_state": {"method": "r²SCAN+rVV10", "program": "dft", "energy_above_hull_meV_per_atom": 86, "magnetic_order": "none"}, "notes_on_the_results": {"notes": ["Two bands meet at the valence top, to within 5 meV.", "The remaining notes are on the crystal's structure and ground state.", "The crystal's relaxation moved far from the starting structure."]}, "run_times": {"this_property": ["r²SCAN+rVV10 single point with band energies, 3 runs (4 atoms, 50 k-points): from 12 s (bands at 1 k-point) to 18 s (bands at 42 k-points) on 4 vCPUs (Intel Xeon), summing to 43 s.", "r²SCAN+rVV10 single point with band energies, 4 runs (4 atoms, 50 k-points): from 8 s (bands at 258 k-points) to 19 s (bands at 320 k-points) on 16 vCPUs (Intel Xeon), summing to 45 s.", "BoltzTraP2, band interpolation and Boltzmann transport (4 atoms, 3 bands, 559 irreducible k-points): 24 s on 4 vCPUs (AMD EPYC).", "Together these used 16 vCPU-minutes."]}}